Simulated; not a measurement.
{"formula": "Pd5InP", "space_group": "P4/mmm", "property": "surface energy and work function", "of": {"face": "(1 0 0)", "termination": "half a plane of Pd2In, with Pd3P at 1.97 Å beneath it as cut"}, "method": {"name": "r²SCAN on a slab", "program": "dft", "known_error": "In our r²SCAN tests, work functions were 0.2 eV too low on average and up to 0.7 (37 faces of 16 crystals), and five elements' mean surface energies within 21% of measurement; compounds' are untested."}, "notes": ["The surface stress is rough: in our test on one face of a metal, it went from 0.8 to 1.9 N/m with the mesh and the thickness.", "The cut leaves half of one plane on each side, and a face that ends in a whole plane can have very different values.", "The cut breaks 25.5 Pd–Pd (2.79 to 2.87 Å), 14.6 Pd–In (2.79 to 2.87 Å) and 7.3 Pd–P (2.42 Å) bonds per nm², for the two new faces together.", "The slab is bare and stoichiometric. A learned potential (PET-OMat) chose its cut and starting positions, from which r²SCAN relaxed it. A reconstruction may have been missed, and no other thickness was tried."], "structure": {"cell": {"a": 3.948, "c": 6.962}, "sites": [["Pd", "1a", 0, 0, 0], ["Pd", "4i", 0, 0.5, 0.2988], ["In", "1c", 0.5, 0.5, 0], ["P", "1b", 0, 0, 0.5]], "relaxed_in": "r²SCAN", "starting_structure": "a calculated one from the Materials Project", "slab": {"atoms": 56, "thickness_A": 15.8, "surface_cell": {"a": 3.95, "b": 13.92, "gamma": 90.0}}}, "values": {"surface_energy_J_per_m2": 1.5, "work_function_eV": 4.42, "tensile_surface_stress_averaged_over_directions_N_per_m": 1.5, "outer_atoms_move_out_from_slab_middle_A": {"Pd": -0.17, "In": -0.07}}, "ground_state": {"method": "r²SCAN", "program": "dft", "energy_above_hull_meV_per_atom": 0, "magnetic_order": "none"}, "notes_on_the_results": {"notes": ["Another cut of this face gives 1.48 J/m², as the mean of its two sides."]}, "run_times": {"this_property": ["The learned potential PET-OMat, first guess at the structure, which DFT may not use (7 atoms): 9 s on 4 vCPUs (AMD EPYC).", "The learned potential PET-OMat, screening and relaxations of candidate slabs, 3 runs (at most 112 atoms): from 34 s (1 face) to 3.4 min (13 faces) on 16 vCPUs (AMD EPYC), summing to 4.7 min.", "r²SCAN relaxation in a fixed cell, 4 runs (cell with vacuum): from 39 s (28 atoms, 49 k-points, 5 steps) to 2.0 min (56 atoms, 30 k-points, 4 steps) on 16 vCPUs (Intel Xeon), summing to 4.8 min.", "r²SCAN single point, 6 runs: from 15 s (28 atoms, 100 k-points, cell with vacuum) to 1.9 min (56 atoms, 56 k-points, cell with vacuum) on 16 vCPUs, summing to 5.8 min.", "r²SCAN single point, 2 runs (7 atoms): 66 s (1,904 k-points) and 1.7 min (2,100 k-points) on 4 vCPUs (Intel Xeon).", "Together these used 4.3 vCPU-hours.", "These runs were for 4 cuts of its faces together."]}}